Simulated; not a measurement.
{"formula": "Na3AgS2", "space_group": "Ibam", "property": "elastic stiffness", "method": {"name": "r²SCAN, from the stresses under strains of about 1% with the atoms relaxed, at 0 K", "program": "dft", "known_error": "In our tests of r²SCAN on semiconductors and insulators without moments, the bulk modulus was typically 6% from the measured one (167 crystals), and the shear modulus 4%, mostly too high (57)."}, "notes": ["The constants are the independent ones, in Voigt's notation, with x along a and y in the plane of a and b.", "The first three moduli are a polycrystal's, as Hill's means of Reuss's and Voigt's bounds, and they give the sound speeds and the Debye temperature. The hydrostatic bulk modulus is a single crystal's, in the limit of zero pressure. The minimum conductivity is Cahill's estimate of what vibrations alone would carry in the same solid fully disordered, at high temperature, and isn't the crystal's.", "An elastically stable crystal can still have unstable vibrations.", "The remaining notes are on the crystal's structure and ground state.", "r²SCAN puts Cu's and Ag's filled d levels too high, so such a compound's gap is typically 0.6 to 1.1 eV too narrow, and can close."], "caution": "The crystal's structure or ground state is in some doubt; see the notes after the results.", "values": {"bulk_modulus_GPa": 32.0, "shear_modulus_GPa": 14.9, "young_modulus_GPa": 38.8, "poisson_ratio": 0.3, "elastically_stable": true, "elastic_constants_GPa": {"C11": 52.2, "C12": 26.3, "C13": 21.7, "C22": 50.0, "C23": 23.1, "C33": 44.9, "C44": 13.3, "C55": 14.6, "C66": 23.6}, "density_g_per_cm3": 2.89, "hydrostatic_bulk_modulus_GPa": 31.8, "bulk_modulus_bounds_GPa": [31.8, 32.1], "shear_modulus_bounds_GPa": [14.5, 15.4], "universal_anisotropy_index": 0.3, "bulk_over_shear_modulus": 2.14, "young_moduli_along_x_y_z_GPa": [35.7, 32.6, 31.9], "linear_compressibilities_along_x_y_z_per_TPa": [9.07, 9.14, 13.2], "longitudinal_sound_speed_km_per_s": 4.24, "transverse_sound_speed_km_per_s": 2.27, "mean_sound_speed_km_per_s": 2.54, "debye_temperature_K": 265, "minimum_lattice_thermal_conductivity_W_per_m_K": 0.6}, "structure": {"cell": {"a": 6.4, "b": 12.566, "c": 6.876}, "sites": [["Na", "4a", 0, 0, 0.25], ["Na", "8g", 0, 0.2665, 0.25], ["Ag", "4d", 0.5, 0, 0], ["S", "8j", 0.2302, 0.1313, 0]], "relaxed_in": "r²SCAN", "starting_structure": "a measured one from the Crystallography Open Database"}, "ground_state": {"method": "r²SCAN", "program": "dft", "energy_above_hull_meV_per_atom": 0, "magnetic_order": "none"}, "notes_on_the_results": {"notes": ["The remaining notes are on the crystal's structure and ground state.", "Learned potentials relaxed some other structures of this formula and put them higher, and DFT didn't calculate them, so one may still be lower."]}, "run_times": {"this_property": ["r²SCAN relaxation in a fixed cell for the elastic constants, 7 runs (12 atoms, 72 k-points): from 6 s (4 steps) to 10 s (3 steps) on 16 vCPUs (AMD EPYC), summing to 57 s."]}}